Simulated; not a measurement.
{"series": "Guests making the same hops into vacancies of amorphous Ta₅₀N₃₂O₁₈, in which only the guest changes", "guest": "V", "host": "amorphous Ta₅₀N₃₂O₁₈", "what": "One V atom on a site of Ta, hopping into a vacancy of that site's element beside it. A real glass needn't diffuse by vacancies, which can close up, above all when it's warm.", "method": "Plane-wave PAW DFT in our DFT code, in neutral cells at the host's own lattice, with a Gaussian smearing of 0.1 eV and no vibrational terms. r²SCAN relaxed the atoms to about 0.025 eV/Å, and ran climbing-image elastic bands to 0.06, at the one k-point (¼, ¼, ¼) and without the program's default test that a top has only one unstable direction. Its energies are single points with a search for lower electronic states, on a shifted 2×2×2 mesh, with a smooth cutoff centred on 540 eV, and are extrapolated to no smearing. PBEsol and RPBE have the same structures, scaled to the host's volume in that functional, with no relaxation or search of their own, so a very low barrier can come out negative. They start from r²SCAN's state, or for a foreign guest from V to Ni afresh, with a moment on it.", "search": "The learned potential PET-MAD-S 1.6 tried 24 random vacancies, each with up to three of its nearest like atoms. 22 stayed open at both ends of a hop with a barrier, and each took its easiest such hop. r²SCAN ran 12 of them for the host's own atom, and these are among those that it confirmed. So they aren't a fair sample of all its sites, and probably favour that atom over a guest. A guest starts from that atom's band. The potential also relaxed three bowed paths for it, and r²SCAN ran the lowest that went another way, if that was about as low. Other neighbours' hops, and the vacancy's way back round the guest, weren't tried.", "definitions": "The substitution energy is that of exchanging a host atom for the guest, with both elements as reservoirs. It and the binding count from any lower state to which the host relaxed once its atom was put back (host_settled_by_eV). A vacancy's formation energy is against its own element too. The binding is positive where the guest makes the vacancy cheaper to form. The barrier is the path's top over its start. The activation over the host's own atom is the guest's barrier, less that atom's on the same hop and less the binding. An element's reference is its crystal, relaxed in each functional: body-centred cubic V; body-centred cubic Ta. A rate is (kT/h) exp(−barrier/kT), with that prefactor assumed, for a guest that is already at the start. It ignores the hop back, and so is no rate of diffusion. Neighbours lie within 0.45 Å of the sum of the two covalent radii. Charges and volumes are Bader's, and are null where the program warned of unstable basins at or beside the guest, and for Be, whose charges proved erratic. Moments are Hirshfeld's, and in a host that is otherwise no magnet a small one on the cell alone may be an artefact. atoms_near lists those within 3.6 Å of the guest, by their x, y and z from it in Å. band is at the one k-point, and gives each image's distance of the guest from its start in Å, and its energy in eV. Of the other bands, an unfinished one was usually stopped as too high, so its top is no saddle, and one to no well ends under 0.05 eV below its top. band's_warnings are the program's own codes. estimated_change_at_a_relaxed_volume_eV comes from the pressures and the bulk modulus, and isn't included in any value.", "lab_check": "This sort of host hasn't been checked. In metallic glasses, changes between guests in the main method's mean activation over the host's own atom missed those in measured activation energies of diffusion by 105% of their size.", "known_errors": "Sites differ, and one guest's barriers in one host scatter by a median 60% of their mean. A missed path leaves a barrier too high. Twice as many bowed paths from another seed moved 48 barriers by a mean of 0.000 eV (0.0% of their mean size). Going from the one k-point to the mesh moved 1309 barriers of voids and vacancies by a mean of 0.05 eV (5% of their mean size), and a 3×3×3 mesh then moved 16 voids' barriers by a mean of 0.02 eV (1% of their mean size). VASP's r²SCAN, on the same structures, differed from 23 barriers by a mean of 0.005 eV (0.5% of their mean size). The test of a top's order left 13 voids' barriers unchanged, 12 of them in metallic glasses. Three more, in trial cells of nitrides, gave no comparison, as the repeat found a lower start. No larger cell was tried.", "the_host": {"cells": "3 periodic cells with no surface, chosen from four or five for a low energy and no strong Bragg peak, though so small a cell can be partly ordered or demixed. Learned potentials quenched them from the melt (NEP89, under 1 GPa, at about 100 and 600 K/ps; PET-MAD-S 1.6 at about 300 K/ps), with springs to keep hot anions from pairing. The learned PET-MAD-S 1.6 annealed each briefly and kept whichever of 410 or more local disturbances, swaps of unlike atoms among them, lowered it, and r²SCAN relaxed it to about zero stress. Such a glass can still settle further, and a deposited film can be more porous, less pure or crystalline.", "atoms_in_a_cell": {"N": 36, "O": 20, "Ta": 56}, "in_r²SCAN_without_spin": {"density_g_cm3": 13.16, "one_cell's_rough_bulk_modulus_GPa": 230, "states_at_the_Fermi_level_per_eV_and_atom": 0.28, "mean_Bader_charges_e": {"N": -1.71, "O": -1.29, "Ta": 1.56}}}, "over_the_hops": {"on_Ta_sites": {"substitution_energy_eV": {"count": 4, "mean": {"r²SCAN": -0.41, "PBEsol": -0.25, "RPBE": -0.35}, "r²SCAN's_range": [-0.83, 0.0], "r²SCAN's_standard_error": 0.17, "methods'_agreement_beyond_0.05_eV": {"on_each_member's_sign": {"agree": 3, "disagree": 0, "too_close_to_tell": 1}, "on_each_pair's_order": {"agree": 5, "disagree": 0, "too_close_to_tell": 1}}}, "binding_to_the_vacancy_eV": {"count": 3, "mean": {"r²SCAN": -0.26, "PBEsol": -0.25, "RPBE": -0.26}, "r²SCAN's_range": [-0.84, 0.38], "r²SCAN's_standard_error": 0.35, "methods'_agreement_beyond_0.05_eV": {"on_each_member's_sign": {"agree": 3, "disagree": 0}, "on_each_pair's_order": {"agree": 3, "disagree": 0}}}, "barrier_eV": {"count": 4, "mean": {"r²SCAN": 0.97, "PBEsol": 1.33, "RPBE": 1.12}, "r²SCAN's_range": [0.43, 1.42], "r²SCAN's_standard_error": 0.24, "methods'_agreement_beyond_0.05_eV": {"on_each_member's_sign": {"agree": 4, "disagree": 0}, "on_each_pair's_order": {"agree": 5, "disagree": 1}}}, "activation_over_the_host's_own_atom_eV": {"count": 3, "mean": {"r²SCAN": -0.2, "PBEsol": 0.18, "RPBE": -0.01}, "r²SCAN's_range": [-1.06, 0.53], "r²SCAN's_standard_error": 0.46, "methods'_agreement_beyond_0.05_eV": {"on_each_member's_sign": {"agree": 2, "disagree": 1}, "on_each_pair's_order": {"agree": 3, "disagree": 0}}}}}, "hops": [{"hop": 1, "cell": 1, "between_sites_of": "Ta", "barrier_eV": {"r²SCAN": 1.42, "PBEsol": 1.88, "RPBE": 1.32}, "end_over_start_eV": {"r²SCAN": 0.38, "PBEsol": 0.98, "RPBE": 0.77}, "substitution_energy_eV": {"r²SCAN": 0.0, "PBEsol": 0.1, "RPBE": 0.03}, "binding_to_the_vacancy_eV": {"r²SCAN": 0.38, "PBEsol": 0.24, "RPBE": 0.3}, "activation_over_the_host's_own_atom_eV": {"r²SCAN": -1.06, "PBEsol": -0.5, "RPBE": -0.78}, "barrier_of_the_host's_own_atom_eV": {"r²SCAN": 2.1, "PBEsol": 2.14, "RPBE": 1.8}, "vacancy's_formation_energy_with_no_guest_eV": {"r²SCAN": 0.29, "PBEsol": 0.33, "RPBE": -0.15}, "log10_of_the_hop's_rate_per_s": {"100 °C": {"r²SCAN": -6.3, "PBEsol": -12.5, "RPBE": -4.9, "spread": 7.6}, "400 °C": {"r²SCAN": 2.5, "PBEsol": -0.9, "RPBE": 3.3, "spread": 4.2}}, "in_r²SCAN": {"with_no_vacancy": {"distance_from_the_site_Å": 0.1, "neighbours": {"N": {"count": 5, "shortest_Å": 2.01, "mean_Å": 2.14}, "Ta": {"count": 11, "shortest_Å": 2.73, "mean_Å": 3.17}}, "charge_e": 1.32, "volume_Å³": 9.7, "moment_μB": 0.9, "cell's_moment_μB": 0.7, "moment's_size_in_each_method_μB": {"r²SCAN": 0.9, "PBEsol": 0.0, "RPBE": 0.0}}, "at_the_start": {"neighbours": {"N": {"count": 4, "shortest_Å": 1.93, "mean_Å": 2.04}, "Ta": {"count": 11, "shortest_Å": 2.75, "mean_Å": 3.22}}, "charge_e": 1.39, "volume_Å³": 10.0, "moment_μB": 1.3, "cell's_moment_μB": 1.2, "moment's_size_in_each_method_μB": {"r²SCAN": 1.3, "PBEsol": 0.7, "RPBE": 0.9}, "atoms_near": "N -0.97 1.62 -0.38; N 1.64 -0.88 -0.82; N -1.06 -1.76 -0.01; N 0.72 -0.74 1.87; Ta -1.57 -0.92 -2.07; Ta 1.15 0.31 -2.61; Ta 0.55 -2.70 -1.13; Ta -2.85 -0.93 0.62; N -0.10 1.84 2.47; Ta 1.92 1.13 2.24; Ta 2.65 -1.57 0.87; O 1.27 2.20 -1.97; Ta -0.33 3.21 0.81; O 1.83 2.74 0.59; Ta -0.33 -2.72 2.01; N -3.18 0.25 -1.17; O 3.26 0.61 0.84; Ta -0.66 0.08 3.43; Ta -0.72 2.62 -2.28"}, "at_the_top": {"neighbours": {"N": {"count": 2, "shortest_Å": 2.05, "mean_Å": 2.17}, "O": {"count": 3, "shortest_Å": 2.01, "mean_Å": 2.02}, "Ta": {"count": 6, "shortest_Å": 2.69, "mean_Å": 3.05}}, "charge_e": 1.53, "volume_Å³": 9.8, "moment_μB": 2.1, "cell's_moment_μB": 2.2, "moment's_size_in_each_method_μB": {"r²SCAN": 2.1, "PBEsol": 1.6, "RPBE": 1.9}, "atoms_near": "O 0.44 1.85 0.67; O -0.32 0.95 -1.75; O 1.69 -0.38 1.09; N 0.22 -1.97 -0.53; N -2.25 0.44 -0.08; Ta -0.51 -1.02 -2.44; Ta 0.44 -0.12 2.87; Ta -1.67 2.10 1.17; O 1.79 -0.77 -2.23; N -0.67 -1.94 2.29; Ta 1.10 -2.70 1.19; Ta -2.19 1.77 -1.65; N -1.53 0.70 2.84; Ta 0.72 3.14 -0.94; O 2.38 2.11 -1.30"}, "moving_most_across_the_top": "the guest", "at_the_end": {"neighbours": {"O": {"count": 6, "shortest_Å": 2.02, "mean_Å": 2.07}, "Ta": {"count": 7, "shortest_Å": 2.88, "mean_Å": 3.29}}, "charge_e": 1.7, "volume_Å³": 8.8, "moment_μB": 2.2, "cell's_moment_μB": 2.5, "moment's_size_in_each_method_μB": {"r²SCAN": 2.2, "PBEsol": 1.9, "RPBE": 2.1}}, "jump_Å": 3.62, "neighbours_left_behind": 13, "other_atoms_that_moved_over_1_Å": [], "band": [[0.0, 0.0], [0.1, 0.14], [0.7, 0.95], [1.3, 0.95], [1.4, 1.11], [1.8], [2.6, 0.75], [3.1, 0.3], [3.1, 0.23], [3.2, 0.15], [3.6, 0.16]], "band's_warnings": ["neb_end_point"], "moved_with_spin": true, "rise_in_the_cell's_pressure_from_start_to_top_GPa": 1.98, "estimated_change_at_a_relaxed_volume_eV": {"barrier": 0.07}}}, {"hop": 2, "cell": 1, "between_sites_of": "Ta", "barrier_eV": {"r²SCAN": 1.33, "PBEsol": 1.69, "RPBE": 1.55}, "end_over_start_eV": {"r²SCAN": -0.31, "PBEsol": 0.09, "RPBE": 0.25}, "substitution_energy_eV": {"r²SCAN": -0.4, "PBEsol": -0.31, "RPBE": -0.41}, "binding_to_the_vacancy_eV": {"r²SCAN": -0.33, "PBEsol": -0.29, "RPBE": -0.34}, "activation_over_the_host's_own_atom_eV": {"r²SCAN": -0.06, "PBEsol": 0.16, "RPBE": 0.13}, "barrier_of_the_host's_own_atom_eV": {"r²SCAN": 1.73, "PBEsol": 1.81, "RPBE": 1.76}, "vacancy's_formation_energy_with_no_guest_eV": {"r²SCAN": 1.15, "PBEsol": 1.38, "RPBE": 0.66}, "log10_of_the_hop's_rate_per_s": {"100 °C": {"r²SCAN": -5.1, "PBEsol": -9.9, "RPBE": -8.0, "spread": 4.8}, "400 °C": {"r²SCAN": 3.2, "PBEsol": 0.5, "RPBE": 1.6, "spread": 2.7}}, "in_r²SCAN": {"with_no_vacancy": {"distance_from_the_site_Å": 0.1, "neighbours": {"N": {"count": 3, "shortest_Å": 2.02, "mean_Å": 2.11}, "Ta": {"count": 11, "shortest_Å": 2.78, "mean_Å": 3.02}}, "charge_e": 0.92, "volume_Å³": 11.3, "moment_μB": 0.0}, "at_the_start": {"neighbours": {"N": {"count": 3, "shortest_Å": 1.95, "mean_Å": 2.05}, "Ta": {"count": 10, "shortest_Å": 2.78, "mean_Å": 3.02}}, "charge_e": 1.06, "volume_Å³": 11.1, "moment_μB": 0.4, "cell's_moment_μB": 0.3, "moment's_size_in_each_method_μB": {"r²SCAN": 0.4, "PBEsol": 0.0, "RPBE": 0.0}, "atoms_near": "N 1.19 1.52 0.28; N -1.74 0.63 0.88; N -0.24 -1.57 -1.44; Ta -0.74 -0.06 -2.68; Ta 0.30 2.42 -1.46; Ta 1.94 0.75 2.06; Ta -0.63 -2.85 0.20; Ta 2.82 0.48 -0.75; Ta -2.73 -1.13 0.27; Ta 1.71 -1.79 -1.83; Ta -2.55 1.57 -1.00; Ta 2.19 -1.87 1.33; N -2.72 -0.45 -1.68; N -1.61 -2.14 1.93; Ta -1.72 -0.30 2.90; O 1.49 -3.10 -0.19"}, "at_the_top": {"neighbours": {"N": {"count": 2, "shortest_Å": 1.91, "mean_Å": 1.94}, "Ta": {"count": 9, "shortest_Å": 2.66, "mean_Å": 3.28}}, "charge_e": 1.1, "volume_Å³": 14.0, "moment_μB": 1.8, "cell's_moment_μB": 1.8, "moment's_size_in_each_method_μB": {"r²SCAN": 1.8, "PBEsol": 1.3, "RPBE": 1.6}}, "moving_most_across_the_top": "the guest", "at_the_end": {"neighbours": {"N": {"count": 5, "shortest_Å": 2.05, "mean_Å": 2.16}, "Ta": {"count": 12, "shortest_Å": 2.95, "mean_Å": 3.22}}, "charge_e": 1.41, "volume_Å³": 9.9, "moment_μB": 1.9, "cell's_moment_μB": 2.2, "moment's_size_in_each_method_μB": {"r²SCAN": 1.9, "PBEsol": 1.2, "RPBE": 1.6}}, "jump_Å": 2.75, "neighbours_left_behind": 7, "other_atoms_that_moved_over_1_Å": [], "band": [[0.0, 0.0], [0.1, 0.09], [0.2, 0.08], [0.3, -0.03], [0.5, 0.31], [0.6, 0.63], [1.1, 1.1], [1.6, 1.37], [2.2, 1.09], [2.6, 0.22], [2.8, -0.15]], "band's_warnings": ["neb_end_point"], "moved_with_spin": true, "rise_in_the_cell's_pressure_from_start_to_top_GPa": 0.71, "estimated_change_at_a_relaxed_volume_eV": {"barrier": 0.01}}}, {"hop": 3, "cell": 2, "between_sites_of": "Ta", "barrier_eV": {"r²SCAN": 0.43, "PBEsol": 0.78, "RPBE": 0.63}, "end_over_start_eV": {"r²SCAN": 0.28, "PBEsol": 0.33, "RPBE": 0.29}, "substitution_energy_eV": {"r²SCAN": -0.83, "PBEsol": -0.53, "RPBE": -0.65}, "binding_to_the_vacancy_eV": {"r²SCAN": -0.84, "PBEsol": -0.71, "RPBE": -0.74}, "activation_over_the_host's_own_atom_eV": {"r²SCAN": 0.53, "PBEsol": 0.86, "RPBE": 0.63}, "barrier_of_the_host's_own_atom_eV": {"r²SCAN": 0.73, "PBEsol": 0.62, "RPBE": 0.75}, "vacancy's_formation_energy_with_no_guest_eV": {"r²SCAN": 0.76, "PBEsol": 0.92, "RPBE": 0.44}, "log10_of_the_hop's_rate_per_s": {"100 °C": {"r²SCAN": 7.1, "PBEsol": 2.4, "RPBE": 4.3, "spread": 4.7}, "400 °C": {"r²SCAN": 10.0, "PBEsol": 7.3, "RPBE": 8.4, "spread": 2.7}}, "in_r²SCAN": {"with_no_vacancy": {"distance_from_the_site_Å": 0.4, "neighbours": {"N": {"count": 3, "shortest_Å": 1.99, "mean_Å": 2.08}, "O": {"count": 1, "shortest_Å": 2.04, "mean_Å": 2.04}, "Ta": {"count": 8, "shortest_Å": 2.65, "mean_Å": 2.97}}, "charge_e": 1.23, "volume_Å³": 10.0, "moment_μB": 1.5, "cell's_moment_μB": 2.1, "moment's_size_in_each_method_μB": {"r²SCAN": 1.5, "PBEsol": 0.9, "RPBE": 1.2}}, "at_the_start": {"neighbours": {"N": {"count": 3, "shortest_Å": 1.86, "mean_Å": 1.92}, "Ta": {"count": 11, "shortest_Å": 2.81, "mean_Å": 3.32}}, "charge_e": 1.41, "volume_Å³": 11.1, "moment_μB": 1.2, "cell's_moment_μB": 1.2, "moment's_size_in_each_method_μB": {"r²SCAN": 1.2, "PBEsol": 0.4, "RPBE": 0.9}}, "at_the_top": {"neighbours": {"N": {"count": 3, "shortest_Å": 1.93, "mean_Å": 2.21}, "O": {"count": 1, "shortest_Å": 2.32, "mean_Å": 2.32}, "Ta": {"count": 9, "shortest_Å": 2.86, "mean_Å": 3.24}}, "charge_e": 1.33, "volume_Å³": 11.3, "moment_μB": 1.9, "cell's_moment_μB": 1.9, "moment's_size_in_each_method_μB": {"r²SCAN": 2.0, "PBEsol": 1.5, "RPBE": 1.8}, "atoms_near": "N 0.67 -0.33 1.78; N -0.97 -1.64 -0.70; O -1.99 1.16 0.27; N 2.40 -1.15 -0.13; Ta -1.27 -0.76 -2.45; Ta 0.65 1.51 -2.48; Ta 2.89 0.79 -0.37; N -0.72 2.73 -1.10; N -0.10 2.42 1.84; Ta 1.07 3.01 0.06; Ta 1.70 1.35 2.42; O 2.30 0.28 -2.35; Ta 2.40 -1.53 1.83; Ta -2.49 -2.40 0.28; Ta -2.53 1.77 -1.69; Ta -0.27 -0.98 3.39; N -2.02 -0.07 2.98"}, "moving_most_across_the_top": "the guest", "at_the_end": {"neighbours": {"N": {"count": 4, "shortest_Å": 2.03, "mean_Å": 2.15}, "O": {"count": 1, "shortest_Å": 2.0, "mean_Å": 2.0}, "Ta": {"count": 10, "shortest_Å": 2.85, "mean_Å": 3.21}}, "charge_e": 1.4, "volume_Å³": 10.2, "moment_μB": 1.2, "cell's_moment_μB": 1.0, "moment's_size_in_each_method_μB": {"r²SCAN": 1.2, "PBEsol": 0.0, "RPBE": 0.8}}, "jump_Å": 1.58, "neighbours_left_behind": 5, "other_atoms_that_moved_over_1_Å": [], "band": [[0.0, 0.0], [0.3, 0.17], [0.8, 0.45], [1.2, 0.41], [1.4, 0.36], [1.5, 0.31], [1.6, 0.25]], "moved_with_spin": true, "rise_in_the_cell's_pressure_from_start_to_top_GPa": -0.08, "estimated_change_at_a_relaxed_volume_eV": {"barrier": -0.01}}}, {"hop": 4, "cell": 3, "between_sites_of": "Ta", "no_binding": "The guest's places with and without the vacancy are 1.1 Å apart, so the difference between two sites might count as binding.", "doubts": ["Some of these results are doubtful; see the notes after them."], "barrier_eV": {"r²SCAN": 0.69, "PBEsol": 0.97, "RPBE": 0.96}, "substitution_energy_eV": {"r²SCAN": -0.39, "PBEsol": -0.27, "RPBE": -0.37}, "barrier_of_the_host's_own_atom_eV": {"r²SCAN": 1.41, "PBEsol": 1.34, "RPBE": 1.49}, "vacancy's_formation_energy_with_no_guest_eV": {"r²SCAN": -0.07, "PBEsol": 0.82, "RPBE": -0.15}, "log10_of_the_hop's_rate_per_s": {"100 °C": {"r²SCAN": 3.6, "PBEsol": -0.2, "RPBE": -0.1, "spread": 3.8}, "400 °C": {"r²SCAN": 8.0, "PBEsol": 5.9, "RPBE": 5.9, "spread": 2.1}}, "in_r²SCAN": {"with_no_vacancy": {"distance_from_the_site_Å": 0.0, "neighbours": {"N": {"count": 4, "shortest_Å": 1.99, "mean_Å": 2.14}, "O": {"count": 1, "shortest_Å": 2.29, "mean_Å": 2.29}, "Ta": {"count": 10, "shortest_Å": 2.74, "mean_Å": 3.01}}, "charge_e": 1.12, "volume_Å³": 9.6, "moment_μB": 0.0}, "at_the_start": {"neighbours": {"N": {"count": 3, "shortest_Å": 1.96, "mean_Å": 2.07}, "O": {"count": 1, "shortest_Å": 1.96, "mean_Å": 1.96}, "Ta": {"count": 8, "shortest_Å": 2.88, "mean_Å": 3.11}}, "charge_e": 1.45, "volume_Å³": 10.0, "moment_μB": 1.3, "cell's_moment_μB": 1.1, "moment's_size_in_each_method_μB": {"r²SCAN": 1.3, "PBEsol": 0.0, "RPBE": 0.8}}, "at_the_top": {"neighbours": {"N": {"count": 3, "shortest_Å": 1.96, "mean_Å": 2.17}, "O": {"count": 1, "shortest_Å": 1.97, "mean_Å": 1.97}, "Ta": {"count": 11, "shortest_Å": 2.83, "mean_Å": 3.26}}, "charge_e": 1.39, "volume_Å³": 11.1, "moment_μB": 2.0, "cell's_moment_μB": 2.8, "moment's_size_in_each_method_μB": {"r²SCAN": 2.0, "PBEsol": 1.6, "RPBE": 1.8}, "atoms_near": "N 0.52 1.66 0.90; O -0.23 -1.59 1.14; N -1.40 -0.45 -1.46; N 2.45 -0.33 0.11; Ta -1.76 -2.18 -0.35; N 1.24 -0.44 -2.53; Ta 0.22 2.80 -0.83; Ta 1.98 -1.78 1.48; Ta -0.43 0.86 -2.93; Ta -0.17 -1.95 -2.52; Ta 2.63 1.43 1.13; O 2.19 2.37 -0.83; Ta 0.09 1.95 2.83; Ta -3.40 0.28 -0.75; N -1.55 2.38 -2.04; Ta -0.40 -1.19 3.27; Ta 2.70 -1.61 -1.56"}, "moving_most_across_the_top": "the guest", "jump_Å": 1.99, "neighbours_left_behind": 6, "other_atoms_that_moved_over_1_Å": ["N 1.2"], "band": [[0.0, 0.0], [0.2, 0.25], [0.1, 0.67], [0.1, 0.29], [0.3, 0.27], [0.8, 0.49], [1.3, 0.68], [1.9, 0.27], [2.0, 0.26], [2.0, 0.43], [2.0, 0.62]], "band's_warnings": ["neb_end_point"], "moved_with_spin": true, "rise_in_the_cell's_pressure_from_start_to_top_GPa": -0.26, "estimated_change_at_a_relaxed_volume_eV": {"barrier": -0.01}}, "notes_on_the_results": {"doubts": ["The end lies under 0.05 eV below the top, on the band or in the single points, so the guest may fall straight back."]}}], "run_times": ["r²SCAN relaxations and elastic bands in our DFT code, for a hop into a vacancy, 4 runs (111 atoms): 40 to 63 s each on one H200.", "searches for lower electronic states, and single points in r²SCAN, PBEsol and RPBE, in our DFT code, 6 runs (111 to 112 atoms): 53 to 161 s each on one H200.", "a search for paths on the learned potential PET-MAD-S 1.6, 4 runs (111 atoms): 613 to 879 s each on 4 vCPUs (AMD EPYC).", "r²SCAN relaxations and elastic bands in our DFT code, for a hop into a vacancy, 4 runs (111 atoms): 89 to 166 s each on one H100.", "searches for lower electronic states, and single points in r²SCAN, PBEsol and RPBE, in our DFT code, 9 runs (111 to 112 atoms): 39 to 123 s each on one H100.", "r²SCAN relaxations in our DFT code, of a guest on the host's site, 4 runs (112 atoms): 625 to 2,783 s each on 8 vCPUs (AMD EPYC 9755, Intel Xeon).", "r²SCAN relaxation of an element's crystal in our DFT code, 2 runs (1 atoms): 19 to 41 s each on 8 vCPUs (AMD EPYC, Intel Xeon).", "PBEsol relaxation of an element's crystal in our DFT code, 2 runs (1 atoms): 11 to 14 s each on 8 vCPUs (AMD EPYC).", "RPBE relaxation of an element's crystal in our DFT code, 2 runs (1 atoms): 14 to 27 s each on 8 vCPUs (AMD EPYC, Intel Xeon)."]}